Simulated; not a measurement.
{"formula": "CaNi4Sn12", "space_group": "Im-3", "property": "orbital make-up of the electronic states", "method": {"name": "r²SCAN, with Löwdin's projections of the states", "program": "our DFT code", "known_error": "In our tests on 61 crystals, our DFT code and VASP agreed within 0.05 eV on a centre and 1 point on a share nine times in ten, but another choice of orbitals often changes a share by 10 to 60% of itself, and typically moves a centre by 0.1 eV, or by 0.3 for an early metal's d and 0.7 for a metal's p."}, "notes": ["Our DFT code projects the states on free atoms' orbitals, made orthogonal by Löwdin's method, and our own script averages over energy, so counts and shares are approximate.", "A shell's centre is the mean energy of the middle 80% of its filled states, over all its element's atoms, and its marks are the means around their 10% and 90% points. Its count includes its share of the bonds, so a formally empty shell has one too.", "Energies are from the Fermi level, and states are counted down to −12 eV, or −17 for Sn 5s and Sn 5p. A shell may have gaps between its marks, so its centre is a mean and needn't be a level. Weight in a distant band can pull a mark far out, and the centre too.", "Densities of states are of both spins, and are converged to about 5%, except beside narrow peaks and in dips. Those at the Fermi level are averaged over about 0.1 eV, so beside a steep edge they take in its tail.", "The rest of the states lies in shells that aren't named, such as most elements' outer s, or in no orbital, as between the atoms. Most metals' empty p shells aren't projected on, so their neighbours' counts and shares take in part of that weight.", "The empty d shell of Ca is projected on for the shares, and not for the counts.", "The d shell of Ca is wide enough to take in part of the neighbours' states, so its weight at the Fermi level can be too high.", "These states are calculated without spin–orbit coupling, which would split Sn 5p.", "The remaining notes are on the crystal's structure and ground state.", "r²SCAN puts grey tin, the reference for Sn, about 0.1 eV per atom too far below white tin, the metal (against the real difference in Mehl et al., arXiv:2010.07168). So a metal's formation energy can be about 0.1 eV too high for each Sn atom, as our fit to measured intermetallics also finds, with a wide scatter. That changes its energy above the hull only where elemental Sn is a competing phase."], "values": {"filled_shells": {"Ni 3d": {"electrons_per_atom": 8.9, "centre_eV": -2.08, "lower_mark_eV": -3.2, "upper_mark_eV": -1.1}, "Sn 5s": {"electrons_per_atom": 1.6, "centre_eV": -7.03, "lower_mark_eV": -9.8, "upper_mark_eV": -2.6}, "Sn 5p": {"electrons_per_atom": 2.6, "centre_eV": -2.94, "lower_mark_eV": -7.7, "upper_mark_eV": -0.6}}, "states_at_the_fermi_level_per_eV_per_atom": 0.43, "mean_states_per_eV_per_atom_in_ranges_from_the_fermi_level": {"−1.5 to 0 eV": 0.68, "−0.3 to 0 eV": 0.39, "0 to 0.3 eV": 0.4, "0 to 1.5 eV": 0.34}, "shares_at_the_fermi_level_percent": {"Sn 5p": 69, "Ni 3d": 14, "Sn 5s": 8, "Ca 3d": 4, "the rest": 5}, "states_at_the_fermi_level_per_eV_per_atom_of_its_element": {"Ca 3d": 0.28, "Ni 3d": 0.26, "Sn 5s": 0.05, "Sn 5p": 0.42}}, "structure": {"cell": {"a": 9.181}, "sites": [["Ca", "2a", 0, 0, 0], ["Ni", "8c", 0.25, 0.25, 0.25], ["Sn", "24g", 0, 0.1671, 0.3363]], "relaxed_in": "r²SCAN", "starting_structure": "a calculated one from the Alexandria database"}, "ground_state": {"method": "r²SCAN", "program": "our DFT code", "energy_above_hull_meV_per_atom": 51, "magnetic_order": "none"}, "notes_on_the_results": {"notes": ["Within 1.5 eV of the Fermi level the density of states, per eV and atom and averaged over about 0.1 eV, is highest (0.96) at −1.30 eV. Within 1.5 eV of the Fermi level it is lowest (0.22) at +1.00 eV."]}, "run_times": {"this_property": ["Our DFT code, r²SCAN single point with density of states, 2 runs (17 atoms, 6×6×6 k-mesh, 10×10×10 k-mesh for the density of states): 36 to 42 s each on 16 vCPUs.", "Of these, the runs added for the analysis of the shells (methods run: r²SCAN) used 11 vCPU-minutes.", "Of these, the runs added for the analysis of the Fermi level (methods run: r²SCAN) used 9.6 vCPU-minutes.", "A calculation may also rest on runs that weren't added for it."]}}